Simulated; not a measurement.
{"formula": "Au4Sb2Te3", "space_group": "C2/m", "property": "Mössbauer parameters", "of": {"nucleus": "197Au"}, "method": {"name": "r²SCAN+rVV10", "program": "dft", "known_error": "Those of linear gold(I) were 11 to 38% too small, and those of square-planar gold(III) up to 1.9 mm/s off, most of all where the measured one is near zero."}, "notes": ["Spin–orbit coupling is left out, which can move the gradients at and beside Au, Sb and Te. In our tests it moved some heavy elements' by next to nothing, and Bi's in Bi₂Se₃ by over half.", "The line was fitted to shifts from −1.47 to +2.45 mm/s, so one outside that range may be further off."], "values": {"sites": {"Au1": {"isomer_shift_mm_per_s": null, "quadrupole_splitting_mm_per_s": 0.4, "Vzz_1e21_V_per_m2": 3.72, "asymmetry": 0.18, "Vzz_axis": "along c"}, "Au2": {"isomer_shift_mm_per_s": null, "quadrupole_splitting_mm_per_s": -1.0, "Vzz_1e21_V_per_m2": -9.37, "asymmetry": 0.21, "Vzz_axis": "towards a neighbouring Sb"}}}, "structure": {"cell": {"a": 12.267, "b": 4.128, "c": 9.556, "beta": 116.52}, "sites": [["Au", "4i", 0.105, 0, 0.3383], ["Au", "4i", 0.3274, 0, 0.9901], ["Sb", "4i", 0.2437, 0, 0.6667], ["Te", "2a", 0, 0, 0], ["Te", "4i", 0.4377, 0, 0.3108]], "relaxed_in": "r²SCAN+rVV10", "starting_structure": "a calculated one from the Alexandria database"}, "ground_state": {"method": "r²SCAN+rVV10", "program": "dft", "energy_above_hull_meV_per_atom": 75, "magnetic_order": "none"}, "notes_on_the_results": {"notes": ["The parameters are for atoms at rest. Velocities are for the γ ray of 77.3 keV. The splitting has the sign of eQVzz, for the ground level's tabulated quadrupole moment Q of +547 mb (Stone, IAEA, INDC(NDS)-0833, 2021). A site's number counts its element's sites in the structure's order.", "At Au1 the isomer shift comes out as +2.91 mm/s.", "At Au2 the isomer shift comes out as +1.78 mm/s.", "By Löwdin's projections in the DFT code, Au1's d orbitals hold 9.60 electrons, and dxy + dx²−y² − (dxz + dyz)/2 − dz² is −0.03, with z along the axis of Vzz; Au2's d orbitals hold 9.67 electrons, and dxy + dx²−y² − (dxz + dyz)/2 − dz² is +0.08, with z along the axis of Vzz. These counts move charge from anions to cations, so they compare only between sites with like neighbours, and to about 0.03 electron. A positive imbalance makes Vzz more positive, but uneven p orbitals, which aren't counted, often outweigh it.", "The isomer shift is against a source in Pt, from the density at the nucleus by a straight line that is fitted to the measured shifts of 12 sites. It misses those by nearly a fifth of their range, so the shift isn't given as a value."]}, "run_times": {"this_property": ["r²SCAN+rVV10 single point with electric field gradients (9 atoms, 1,920 k-points): 32 s on 16 vCPUs (Intel Xeon).", "r²SCAN+rVV10 single point with electric field gradients on a coarser k-mesh as a check (9 atoms, 972 k-points): 40 s on 16 vCPUs (Intel Xeon).", "r²SCAN+rVV10 single point (9 atoms, 432 k-points): 26 s on 16 vCPUs (AMD EPYC).", "Together these used 26 vCPU-minutes."]}}